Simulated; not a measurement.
{"formula": "K3Cr3TiO8", "space_group": "R-3m", "property": "a calculation that gave no result", "of": {"calculation": "magnetocrystalline anisotropy", "settings": {"functional": "r2SCAN", "self-consistent": false}}, "method": {"name": "magnetocrystalline anisotropy, for the crystal as relaxed in r²SCAN+U (U = 1 eV on Cr and 1.4 eV on Ti)", "program": "dft"}, "notes": ["The remaining notes are on the crystal's structure and ground state.", "In our tests on oxides, the gap in r²SCAN with a U missed measured ones by 0.5 eV on average, and was about as often too wide as too narrow.", "r²SCAN+U can choose the wrong magnetic order, or give one to a crystal that really has none."], "caution": "The crystal's structure or ground state is in some doubt; see the notes after the results.", "structure": {"cell": {"a": 5.993, "c": 18.368}, "sites": [["K", "9d", 0.5, 0, 0.5], ["Cr", "9e", 0.5, 0, 0], ["Ti", "3a", 0, 0, 0], ["O", "6c", 0, 0, 0.2777], ["O", "18h", 0.1631, 0.8369, 0.0558]], "relaxed_in": "r²SCAN+U (U = 1 eV on Cr and 1.4 eV on Ti)", "starting_structure": "a calculated one from the Alexandria database"}, "ground_state": {"method": "r²SCAN+U", "program": "dft", "energy_above_hull_meV_per_atom": 20, "magnetic_order": "antiferromagnetic"}, "notes_on_the_results": {"notes": ["The anisotropy is not settled, since the spins' response to spin–orbit coupling comes out unstable. An unstable response may be the method's fault, or the calculated collinear order may be no minimum.", "The remaining notes are on the crystal's structure and ground state.", "In its magnetic order, a distortion shifts atoms by up to 0.01 Å, which is averaged out in the structure that is given."]}, "run_times": {"this_calculation": ["r²SCAN single point with force-theorem magnetic anisotropy, stopped by an error, 3 runs (30 atoms, 24 k-points, spin-polarised): 1.7 to 5.3 min each on 16 vCPUs (Intel Xeon), summing to 11 min."]}}